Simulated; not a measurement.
{"formula": "LaRh2Si2", "space_group": "I4/mmm", "property": "electric field gradients and quadrupole couplings", "method": {"name": "r²SCAN", "program": "dft", "known_error": "In our tests on 74 crystals, 83 quadrupole couplings of various elements lay typically 10% from the measured ones, and within 25% four times in five, though small ones can be far off."}, "notes": ["The gradients are for atoms at rest. Vzz is the tensor's principal value of largest size. A coupling is the size of eQVzz/h, for the isotope's tabulated quadrupole moment Q (Stone, IAEA, INDC(NDS)-0833, 2021)."], "caution": "Some of these results are doubtful; see the notes after them.", "values": {"sites": {"La": {"Vzz_1e21_V_per_m2": -6.47, "asymmetry": 0.0, "Vzz_axis": "along c", "isotope": "139La", "quadrupole_coupling_size_MHz": 32.3, "highest_NQR_line_MHz": 6.91}, "Rh": {"Vzz_1e21_V_per_m2": -3.41, "asymmetry": 0.0}, "Si": {"Vzz_1e21_V_per_m2": 2.08, "asymmetry": 0.0}}}, "structure": {"cell": {"a": 4.12, "c": 10.384}, "sites": [["La", "2a", 0, 0, 0], ["Rh", "4d", 0, 0.5, 0.25], ["Si", "4e", 0, 0, 0.3695]], "relaxed_in": "r²SCAN", "starting_structure": "a calculated one from the Materials Project"}, "ground_state": {"method": "r²SCAN", "program": "dft", "energy_above_hull_meV_per_atom": 0, "magnetic_order": "none"}, "notes_on_the_results": {"notes": ["At Rh and Si, a coarser mesh of k-points may change the gradient by up to a quarter, or by 0.04 × 10²¹ V/m² where it is small."]}, "run_times": {"this_property": ["r²SCAN single point with electric field gradients, 2 runs (5 atoms): 14 s (2,048 k-points) and 23 s (4,608 k-points) on 4 vCPUs (Intel Xeon)."]}}